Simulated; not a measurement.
{"formula": "AgAlO2", "space_group": "R-3m", "property": "surface energy and band edges", "of": {"face": "(1 1 -2 0)", "termination": "AgAlO2, with AgAlO2 at 1.44 Å beneath it as cut"}, "method": {"name": "r²SCAN on a slab, with HSE06 for the band edges that are marked so", "program": "dft", "known_error": "In our tests on ten faces, ionisation energies were on average 0.4 eV off in HSE06 and 0.8 in r²SCAN, and up to 1.1 and 1.7 too low (MgO), and seven faces' affinities 0.3 and 0.4 eV off on average, and up to 0.9 and 1.2; the surface energy is untested."}, "notes": ["The cut breaks 13.1 Ag–Ag (2.88 Å) and 13.1 Al–O (1.92 Å) bonds per nm², for the two new faces together.", "The Ag–Ag pairs were taken for bonds by their distances alone. Here those atoms are at most weakly bonded to each other, so those pairs are better read as contacts.", "The slab is bare and stoichiometric. A learned potential (PET-OMat) chose its cut and starting positions, from which r²SCAN relaxed it, with its middle held. A reconstruction may have been missed.", "The remaining notes are on the crystal's structure and ground state.", "r²SCAN puts Cu's and Ag's filled d levels too high, so such a compound's gap is typically 0.8 to 1.5 eV too narrow, and can close."], "values": {"surface_energy_J_per_m2": 1.39, "ionisation_energy_eV": 5.29, "electron_affinity_eV": 3.43, "ionisation_energy_hse06_eV": 5.84, "electron_affinity_hse06_eV": 3.04, "gap_at_face_eV": 1.86, "tensile_surface_stress_averaged_over_directions_N_per_m": 1.1, "outer_atoms_move_out_from_slab_middle_A": {"O": 0.04, "Al": -0.27, "Ag": 0.12}}, "structure": {"cell": {"a": 2.88, "c": 18.39}, "sites": [["Ag", "3a", 0, 0, 0], ["Al", "3b", 0, 0, 0.5], ["O", "6c", 0, 0, 0.1148]], "relaxed_in": "r²SCAN", "starting_structure": "a calculated one from the Materials Cloud three-dimensional crystals database, as copied in the data set Massive Atomic Diversity", "slab": {"atoms": 48, "thickness_A": 17.3, "surface_cell": {"a": 4.99, "b": 6.35, "gamma": 74.8}}}, "ground_state": {"method": "r²SCAN", "program": "dft", "energy_above_hull_meV_per_atom": 0, "magnetic_order": "none"}, "run_times": {"this_property": ["The learned potential PET-OMat, first guess at the structure, which DFT may not use (4 atoms): 9 s on 4 vCPUs (AMD EPYC).", "The learned potential PET-OMat, screening and relaxations of candidate slabs, 3 runs (at most 128 atoms): from 27 s (1 face) to 1.9 min (12 faces) on 16 vCPUs (AMD EPYC), summing to 3.4 min.", "r²SCAN relaxation in a fixed cell, 6 runs (cell with vacuum): from 23 s (24 atoms, 18 k-points, 3 steps) to 2.4 min (80 atoms, 9 k-points, 3 steps) on 16 vCPUs, summing to 7.6 min.", "r²SCAN single point, 9 runs: from 2 s (4 atoms, 252 k-points) to 41 s (4 atoms, 4,864 k-points) on 4 vCPUs, summing to 2.8 min.", "r²SCAN single point, 7 runs (cell with vacuum): from 22 s (56 atoms, 6 k-points) to 4.6 min (40 atoms, 152 k-points) on 16 vCPUs, summing to 9.1 min.", "r²SCAN single point with band energies, 3 runs (cell with vacuum): from 44 s (36 atoms, 28 k-points, bands at 34 k-points) to 3.5 min (80 atoms, 12 k-points, bands at 29 k-points) on 16 vCPUs, summing to 5.3 min.", "r²SCAN single point with band energies, 2 runs (4 atoms, bands at 1 k-point): 1 s (196 k-points) and 3 s (256 k-points) on 4 vCPUs.", "HSE06 single point with band energies (4 atoms, 256 k-points, bands at 2 k-points): 12 s on 16 vCPUs (AMD EPYC).", "HSE06 single point, 3 runs (cell with vacuum): from 73 s (24 atoms, 10 k-points) to 16 min (56 atoms, 6 k-points) on 16 vCPUs, summing to 20 min.", "Together these used 12 vCPU-hours.", "These runs were for 4 cuts of its faces together."]}}